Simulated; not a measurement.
{"material": "amorphous Ge₃₉Sb₂₃S₃₈", "nominal_atomic_percent": {"Ge": 39.0, "S": 38.0, "Sb": 23.0}, "how_its_cells_were_made": "A learned potential (a NEP) cooled 6 melts of about 100 atoms (starting temperature 1200 K) at 0.7 K/ps, under 0.3 GPa, and another, PET-MAD, annealed them. VASP, in r²SCAN+rVV10 without spin, then relaxed each glass's atoms and volume at 0 K. The melts were cooled under a load, which was chosen to bring six trial glasses near their measured densities. So fast a quench leaves more disorder than a real glass has, and the composition may really crystallise or unmix.", "cell": "Number 1 of 6. One cell's values scatter about the glass's.", "atoms_in_the_cell": {"Ge": 38, "S": 37, "Sb": 22}, "structure": {"method": "A learned potential's quench, last relaxed in r²SCAN+rVV10 by our DFT code.", "cubic_cell_side_angstrom": 13.586, "positions_angstrom": {"Ge": [[7.47, 4.16, 3.0], [8.75, 5.06, 13.2], [0.38, 12.09, 2.55], [2.36, 8.82, 10.11], [5.36, 0.17, 1.91], [11.64, 5.42, 6.38], [12.33, 7.28, 13.35], [12.16, 8.78, 9.25], [0.69, 10.76, 4.67], [0.35, 9.96, 1.22], [9.28, 8.56, 7.09], [1.03, 6.41, 13.54], [9.92, 2.67, 9.81], [6.45, 9.23, 4.96], [7.72, 13.15, 2.6], [13.01, 10.73, 12.61], [11.67, 3.21, 3.83], [7.9, 7.36, 13.39], [8.37, 4.37, 10.78], [9.19, 9.13, 12.1], [2.28, 2.25, 8.06], [6.06, 2.49, 8.89], [11.71, 1.13, 7.68], [9.45, 13.03, 9.77], [4.78, 6.24, 4.43], [1.76, 5.28, 5.01], [8.88, 6.35, 8.18], [11.35, 12.41, 2.87], [11.65, 8.89, 11.65], [11.14, 5.34, 2.77], [5.94, 8.99, 11.34], [12.39, 0.43, 11.37], [0.46, 10.4, 9.18], [6.06, 10.71, 13.1], [6.96, 0.78, 12.06], [0.21, 3.11, 0.92], [11.1, 5.25, 0.31], [3.72, 5.95, 7.98]], "S": [[11.76, 12.84, 9.32], [6.04, 0.06, 9.92], [5.78, 5.91, 2.49], [10.28, 9.87, 8.6], [2.86, 7.27, 4.01], [4.9, 0.7, 13.28], [12.28, 3.56, 12.92], [0.77, 11.7, 11.04], [9.49, 4.8, 6.67], [3.03, 9.35, 12.28], [1.81, 1.35, 10.14], [6.08, 7.22, 5.96], [10.28, 6.23, 9.94], [7.68, 3.48, 0.74], [6.49, 3.04, 11.19], [5.54, 9.79, 1.52], [13.05, 1.9, 2.63], [12.06, 8.66, 1.55], [1.49, 6.02, 7.24], [9.94, 1.16, 11.5], [7.91, 9.09, 10.27], [9.23, 1.34, 8.1], [9.03, 5.89, 3.24], [11.69, 12.46, 13.09], [9.77, 2.08, 4.07], [2.97, 6.6, 10.34], [7.1, 5.46, 9.23], [12.04, 2.97, 9.27], [4.06, 4.47, 5.58], [11.02, 12.57, 5.13], [5.92, 6.99, 12.4], [3.9, 3.68, 9.02], [12.62, 3.43, 5.85], [7.34, 13.37, 4.81], [0.99, 5.01, 1.76], [1.68, 1.7, 0.1], [7.74, 10.12, 6.6]], "Sb": [[3.71, 11.95, 12.78], [9.93, 0.95, 1.87], [8.62, 11.61, 12.99], [4.7, 9.64, 9.07], [3.89, 12.34, 9.9], [4.53, 2.42, 3.03], [12.53, 6.94, 4.36], [12.08, 10.59, 6.05], [9.07, 10.89, 2.14], [7.41, 8.37, 2.31], [2.47, 0.88, 4.36], [2.91, 2.85, 11.78], [12.57, 6.1, 8.81], [4.71, 11.41, 5.22], [6.26, 1.99, 5.28], [1.11, 5.11, 11.24], [1.43, 12.02, 7.22], [2.62, 9.63, 6.08], [2.56, 8.36, 0.94], [4.11, 0.43, 6.7], [3.35, 12.15, 2.78], [10.37, 8.71, 4.67]]}}, "density": {"method": "The volume that VASP's r²SCAN+rVV10 gave after the learned potential's quench.", "known_error": "It was about 4% under the measured density in 32 chalcogenide glasses and films.", "g_per_cm3": 4.39}, "thermal_conductivity": {"method": "Calculated by the harmonic theory of Allen and Feldman, in r²SCAN+rVV10 without spin, by our plane-wave PAW DFT code. That relaxed the cell's atoms again at its volume, to 0.003 eV/Å, and found its force constants by perturbation theory, at 300 eV and Γ. They were interpolated to 4×4×4 wavevectors. The long-ranged forces of the Born charges are left out in this cell, and the levels there are smeared by 0.05 eV. A mode's diffusivity sums its couplings to the others by the heat flux, and we gave that sum's delta function a Gaussian's standard deviation of 0.51 meV, which is four spacings of the lower half of the modes. The modes have Bose–Einstein statistics, and the structure is frozen at every temperature. Anharmonicity, the long free paths of sound waves, any electrons' heat and a film's interfaces are left out.", "known_error": "It usually reads low, and it failed its check on changes. For about 35 chalcogenide glasses and films at room temperature, it gave a median of about 0.75 of the measured value, and 0.6 to 1.15 for eight in ten. Most bulk selenides read about 0.7, as did Ge₂Sb₂Te₅, the best-measured film, while one laboratory's films and two Te-rich glasses mostly read high. It followed the changes among bulk Ge–Ga–Se glasses, but among like tellurides it did worse than assuming none. Other temperatures are unchecked, and many such glasses soften or crystallise below 600 K.", "at_300_k_w_per_m_k": 0.185, "along_x_y_and_z_at_300_k_w_per_m_k": [0.193, 0.179, 0.181], "by_temperature_w_per_m_k": {"100 K": 0.159, "150 K": 0.173, "200 K": 0.179, "250 K": 0.183, "300 K": 0.185, "400 K": 0.186, "500 K": 0.187, "600 K": 0.188}, "notes_on_the_results": {"cautions": ["Its response to a field was very uneven, or off by over 10% by the program's estimate, so it was run again without the field."]}}, "run_times": ["r²SCAN+rVV10 relaxation, perturbation theory with a field and Allen–Feldman sums in our DFT code (97 atoms): 608 s on 16 vCPUs (AMD EPYC).", "r²SCAN+rVV10 relaxation, perturbation theory and Allen–Feldman sums in our DFT code (97 atoms): 507 s on 16 vCPUs (AMD EPYC)."]}